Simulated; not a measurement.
{"formula": "Nb3Co3N", "space_group": "Fd-3m", "property": "electric field gradients and quadrupole couplings", "method": {"name": "r²SCAN", "program": "dft", "known_error": "In our tests on 74 crystals, none a known magnet or with a U, 83 quadrupole couplings lay typically 10% from the measured ones, but small ones can be far off, and in four salts with nearly degenerate d orbitals Fe's Mössbauer splittings were mostly 1.6 to 3 times too large."}, "notes": ["The gradients are for atoms at rest. Vzz is the tensor's principal value of largest size. A coupling is the size of eQVzz/h, for the isotope's tabulated quadrupole moment Q (Stone, IAEA, INDC(NDS)-0833, 2021). A site's number counts its element's sites in the structure's order.", "The gradients are those of the magnetic state, whose order, uneven filling of the orbitals or slight distortion can give a site a gradient or an asymmetry that the structure's symmetry forbids. Where it makes a site's atoms differ, the largest is given. An NQR line leaves out the hyperfine field of that order, which would split it.", "The remaining notes are on the crystal's structure and ground state.", "r²SCAN can give a metal moments that are too large, or that the real one lacks, and can choose the wrong order.", "r²SCAN puts the magnetic metals Cr, Fe and Co too low in energy beside many of their compounds, so this crystal's energy above the hull may be too high."], "caution": "Some of these results are doubtful; see the notes after them.", "values": {"sites": {"Nb": {"Vzz_1e21_V_per_m2": 3.98, "asymmetry": 0.43, "Vzz_axis": "along ⟨100⟩", "isotope": "93Nb", "quadrupole_coupling_size_MHz": 30.8, "highest_NQR_line_MHz": 5.06}, "Co1": {"Vzz_1e21_V_per_m2": -6.49, "asymmetry": 0.0, "isotope": "59Co", "quadrupole_coupling_size_MHz": 65.9, "highest_NQR_line_MHz": 14.1}, "Co2": {"Vzz_1e21_V_per_m2": -0.42, "asymmetry": 0.0, "isotope": "59Co", "quadrupole_coupling_size_MHz": 4.26, "highest_NQR_line_MHz": 0.913}, "N": {"Vzz_1e21_V_per_m2": -0.56, "asymmetry": 0.0, "isotope": "14N", "quadrupole_coupling_size_MHz": 0.278, "highest_NQR_line_MHz": 0.209}}}, "structure": {"origin_choice": 2, "cell": {"a": 11.293}, "sites": [["Nb", "48f", 0.4303, 0.125, 0.125], ["Co", "16c", 0, 0, 0], ["Co", "32e", 0.2024, 0.2024, 0.2024], ["N", "16d", 0.5, 0.5, 0.5]], "relaxed_in": "r²SCAN", "starting_structure": "a calculated one from the Alexandria database"}, "ground_state": {"method": "r²SCAN", "program": "dft", "energy_above_hull_meV_per_atom": 19, "magnetic_order": "ferromagnetic"}, "notes_on_the_results": {"notes": ["By Löwdin's projections, Nb's d orbitals hold 4.27 electrons, and dxy + dx²−y² − (dxz + dyz)/2 − dz² is +0.01, with z along the axis of Vzz. These counts move charge from anions to cations, so they compare only between sites with like neighbours, and to about 0.03 electron. A positive imbalance makes Vzz more positive, but uneven p orbitals, which aren't counted, often outweigh it.", "At Co1, Co2 and N, a coarser mesh of k-points may change the gradient by up to a quarter, or by 0.04 × 10²¹ V/m² where it is small."]}, "run_times": {"this_property": ["r²SCAN single point with electric field gradients, 2 runs (28 atoms, spin-polarised): 66 s (6×6×6 k-mesh) and 1.7 min (7×7×7 k-mesh) on 16 vCPUs (Intel Xeon).", "r²SCAN single point (28 atoms, 7×7×7 k-mesh, spin-polarised): 77 s on 16 vCPUs (Intel Xeon).", "Together these used 65 vCPU-minutes."]}}